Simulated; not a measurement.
{"formula": "LiNbRhIn", "space_group": "F-43m", "property": "band gap under pressure", "method": {"name": "r²SCAN, from cells of slightly less and more volume with the shape and atoms relaxed, at 0 K", "program": "dft", "known_error": "In our tests of r²SCAN on nine mostly stiff crystals without moments, the gap's dE/d ln V was on average 1.0 eV from the measured one and its dE/dP 7 meV per GPa, though a soft crystal's error per GPa can be many times that."}, "notes": ["The remaining notes are on the crystal's structure and ground state.", "In an intermetallic compound, boride, carbide or silicide of a transition metal, the gap in r²SCAN can be too wide as well as too narrow."], "caution": "Some of these results are doubtful; see the notes after them.", "values": {"gap_slope_with_pressure_meV_per_GPa": 0.3, "gap_slope_with_log_volume_eV": -0.04, "least_direct_gap_slope_with_log_volume_eV": -0.66, "hydrostatic_bulk_modulus_GPa": 149}, "structure": {"cell": {"a": 6.312}, "sites": [["Li", "4a", 0, 0, 0], ["Nb", "4c", 0.25, 0.25, 0.25], ["Rh", "4b", 0.5, 0.5, 0.5], ["In", "4d", 0.75, 0.75, 0.75]], "relaxed_in": "r²SCAN", "starting_structure": "a calculated one from the Open Quantum Materials Database"}, "ground_state": {"method": "r²SCAN", "program": "dft", "energy_above_hull_meV_per_atom": 0, "band_gap_eV": 0.74, "magnetic_order": "none"}, "notes_on_the_results": {"notes": ["With 2% less and more volume (steps of 0.02 in ln V), and the shape and atoms relaxed, the pressure changes by +3.12 and −2.85 GPa, which is a bulk modulus of 149 GPa.", "The r²SCAN gap changes by 0 meV when squeezed and by −2 meV when stretched, so dE/d ln V is −0.04 eV and dE/dP is 0.3 meV per GPa. The two sides differ, so that slope is rough.", "The least direct gap changes by +13 meV when squeezed and by −14 meV when stretched, so its dE/d ln V is −0.66 eV and its dE/dP is 4.4 meV per GPa.", "A slope of under 1 eV in the volume is within the method's error, so even its sign is unsure."]}, "run_times": {"this_property": ["r²SCAN relaxation in a fixed cell, 3 runs (4 atoms, 9×9×9 k-mesh, 1 step): 7 to 8 s each on 4 vCPUs (Intel Xeon), summing to 22 s.", "r²SCAN single point with band energies, 3 runs (4 atoms, 7×7×7 k-mesh, bands at 34 k-points): 6 to 8 s each on 4 vCPUs (Intel Xeon), summing to 21 s.", "Together these used 2.9 vCPU-minutes."]}}